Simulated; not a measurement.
{"formula": "Hf3MnAl3Ge2", "space_group": "P-62m", "property": "magnetocrystalline anisotropy and orbital moments", "method": {"name": "r²SCAN with spin–orbit coupling, in the projected form, by second variation, summed by tetrahedra", "program": "dft", "known_error": "On 20 ferromagnetic metals in our tests, given their measured structures and orders, it had the measured easy direction for 16 and the anisotropy constant within a factor of two for 10, but another order can reverse its sign. r²SCAN has no unique form for spins that can tilt. On 60 random magnets with small cells, in the DFT code but with smearing, older PAW data and coarser k-meshes, the spin–orbit part in its multicollinear form, which we trust less, differed from the projected form's by a median of 21%, and had the other sign for 6. In the projected form, second variation came within 10% of self-consistent runs for 56 of the 58 of those that had both."}, "notes": ["With so heavy an element, second variation can be a third off a self-consistent result.", "The anisotropy is for 0 K, and includes the dipolar energy. We haven't tested the orbital moments against measurements.", "The remaining notes are on the crystal's structure and ground state.", "r²SCAN can give a metal moments that are too large, or that the real one lacks, and can choose the wrong order."], "caution": "The crystal's structure or ground state is in some doubt; see the notes after the results.", "values": {"anisotropy_constant_MJ_per_m3": 0.3, "anisotropy_energy_meV_per_magnetic_atom": 0.28, "easy_axis": "[210]", "hard_axis": "b", "direction_is_clear_of_the_k_point_error": true, "orbital_moments_μB": {"spins along [210]": {"Hf": -0.003, "Mn": 0.012}, "spins along c": {"Hf": -0.017, "Mn": 0.022}}}, "structure": {"cell": {"a": 6.6, "c": 3.973}, "sites": [["Hf", "3f", 0.399, 0, 0], ["Mn", "1a", 0, 0, 0], ["Al", "3g", 0.7691, 0, 0.5], ["Ge", "2d", "1/3", "2/3", 0.5]], "relaxed_in": "r²SCAN", "starting_structure": "a calculated one from the Alexandria database"}, "ground_state": {"method": "r²SCAN", "program": "dft", "energy_above_hull_meV_per_atom": 60, "magnetic_order": "antiferromagnetic", "kind_of_order_is_decided_in_this_method": false}, "notes_on_the_results": {"notes": ["In the calculated order, spins are opposed in all of the Mn–Mn pairs at 3.97 Å. The real crystal's pattern can be another.", "Spin–orbit coupling is added to the collinear state by second variation. In r²SCAN the spin moments within atomic spheres are Hf ±0.06, Mn ±0.93 μB.", "The easiest direction is [210]. Spins along c cost 0.283 meV per magnetic atom more, and along b, the hardest, 0.469. The barrier between the first two is K = 0.302 MJ/m³, to within about 0.062 from the k-points and how they are summed. The order has less symmetry than the crystal, and this is for the domain whose spins are reversed by the shortest step along [110] and kept by that along b.", "In meV per magnetic atom, the energy along c less that along [210] is made of +0.166 from spin–orbit coupling in second variation with smearing, +0.117 from removing the smearing and +0.000 from the dipolar fields between the atoms (without a sample's shape). Half the change in each element's spin–orbit energy is Hf +0.153, Mn +0.056, Al −0.004, Ge +0.019. That splits what two elements cause together equally between them, and would add up to the first part if second order were exact. Here the shares add up to +0.224, which is far from it, so they are at best a rough guide to which element causes the anisotropy.", "Orbital moments are means over a site's atoms, projected on orthogonalised (Löwdin) atomic orbitals, in second variation, and positive where parallel to the atom's spin.", "The dipolar part is summed over the spin density of the run without spin–orbit coupling. It leaves out each atom's field on itself, taking an atom to be all the points that lie nearest to it.", "In its projected form, r²SCAN sees the spin density only along the direction that is being tested, so a tilt of the spins away from that direction has no exchange field.", "The finest k-mesh has 4,860 points. The directions' energies are summed on it by tetrahedra, which have no smearing but converge more slowly with the k-mesh. The density, the spin and orbital moments and the elements' shares have a Gaussian smearing of 0.1 eV. The PAW data and the cutoff, of 528 eV, are the defaults of the DFT code.", "The remaining notes are on the crystal's structure and ground state.", "The magnetic order is undecided, since the lowest states are too close to rank with confidence."]}, "run_times": {"this_property": ["r²SCAN single point (18 atoms, 180 k-points, spin-polarised): 59 s on 16 vCPUs (Intel Xeon).", "NumPy and SciPy, dipolar sum over the spin density: 7 s on 16 vCPUs (Intel Xeon).", "r²SCAN single point with force-theorem magnetic anisotropy, continued from the converged state, 2 runs (18 atoms, 180 k-points, spin-polarised): 7.6 min (1,440-point k-mesh for the non-self-consistent bands) and 15 min (4,860-point k-mesh for the non-self-consistent bands) on 16 vCPUs (Intel Xeon).", "Together these used 6.2 vCPU-hours."]}}